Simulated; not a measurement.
{"formula": "ScZr2N3", "space_group": "Immm", "property": "optical response and colour of a metal", "method": {"name": "r²SCAN", "program": "dft", "known_error": "In our tests on 21 metals, its reflectance near 633 nm missed the measured one by 4 percentage points in the median, but by 19 to 28 in copper, TiN and AuAl₂, and in an earlier test by 38 in VN."}, "notes": ["The spectrum is that of independent particles, without local fields or spin–orbit coupling. The free electrons' damping isn't calculated, but taken as 0.1 eV. The transitions between bands are smeared by 0.1 eV, and their lifetimes, which would smooth peaks and dips, are left out.", "A reflectance is a flat surface's at normal incidence, and the colour is that of its mirror reflection in daylight. They and ε are means over polarisations. The film is free-standing and has that mean ε, and the sunlight is AM1.5G. The sphere is far smaller than the wavelength, and a value for a range is a mean over photon energy. The dip is the lowest clear local minimum from 390 to 750 nm, and its place is only rough.", "The lowest plasmon is taken as the first energy at which ε₁ rises through zero with an ε₂ under 2, or under 5 if that zero is sharp. The strongest peak of energy loss can lie far higher."], "values": {"unscreened_plasma_energy_of_free_electrons_eV": 6.94, "least_unscreened_plasma_energy_over_polarisations_eV": 5.98, "polarisation_of_plasmon_and_onset": "along a", "lowest_plasmon_eV": 2.71, "interband_onset_eV": null, "width_of_clear_window_above_plasmon_eV": 0.54, "reflectance_percent": {"450 nm": 10, "550 nm": 86, "633 nm": 91, "650 nm": 91}, "permittivity_at_633_nm": {"ε1": -8.7, "ε2": 1.5}, "dip_in_reflectance": {"wavelength_nm": 420, "reflectance_percent": 7}, "interband_ε2": {"0.5 eV": 5.5, "0.75 eV": 12, "1 eV": 20, "1.25 eV": 5.6, "1.5 eV": 2.5, "2 eV": 0.8, "3 eV": 1.2, "5 eV": 6.0}, "plasmonic_quality_−ε1/ε2_at_633_nm": 5.8, "colour_CIELAB": {"L*": 93, "a*": -16, "b*": 64, "C*": 66}, "sunlight_absorbed_by_an_opaque_piece_percent": 22, "daylight_through_a_10_nm_film_percent": 81, "width_of_hyperbolic_range_eV": 0.0, "absorption_of_a_small_sphere_in_water_um2_per_um3": {"400 to 700 nm": 53, "700 to 1350 nm": 1.6}, "mean_interband_ε2_from_800_to_2500_nm": 11}, "structure": {"cell": {"a": 3.218, "b": 4.55, "c": 9.681}, "sites": [["Sc", "2a", 0, 0, 0], ["Zr", "4i", 0, 0, 0.3356], ["N", "2d", 0.5, 0, 0.5], ["N", "4j", 0.5, 0, 0.1644]], "relaxed_in": "r²SCAN", "starting_structure": "a calculated one from the Alexandria database"}, "ground_state": {"method": "r²SCAN", "program": "dft", "energy_above_hull_meV_per_atom": 2, "magnetic_order": "none"}, "notes_on_the_results": {"notes": ["The free electrons' plasma energy is 6.94 eV (7.4 along a, 7.3 along b and 6.0 along c). The plasmon is given for light polarised along a, where the crystal conducts best. With the transitions between bands, the lowest plasmon lies at 2.71 eV, where that polarisation's ε₁ rises through zero and ε₂, with the free electrons' part, is 0.64. By axis, the lowest plasmons are: 2.71 eV along a, 2.62 eV along b and 2.75 eV (a zero at 0.75 eV is too damped) along c.", "Up to 8 eV, the mean ε₂ of the transitions between bands has a local peak of 30 at 0.9 eV. For light polarised along a, the ε₂ of the transitions between bands is already over 1 at 0.3 eV, the lowest energy that is looked at, so no onset is given. But it falls under 1 higher up. Counting only energies below 5 eV, it stays there longest from 1.01 eV, and that stretch ends at 3.25 eV. It stays under 1 from the plasmon up to 3.25 eV, which is a clear window of 0.54 eV.", "At 633 nm, depending on the polarisation, it reflects 93% along a, 92% along b and 87% along c, a contrast of 7 points by the unrounded values.", "Between 0.5 and 5 eV, a small sphere of it in water absorbs with its most prominent peak at 2.31 eV, where its cross-section for each volume is 260 μm² per μm³ and ε is −3.7 + 0.62i for the polarisation that absorbs most. The sphere's plasmon needs ε₁ near −3.5 and a small ε₂.", "From 2.63 eV to 2.75 eV, ε₁ is negative for one polarisation and positive for another, and that is the widest of several such stretches. But to count as hyperbolic it has to be larger in size than ε₂ in both, and no such range is 0.05 eV wide. Within that stretch it comes nearest at 2.66 eV, where ε is −0.40 + 0.56i along a, 0.38 + 0.56i along b and −0.82 + 1.0i along c."]}, "run_times": {"this_property": ["r²SCAN single point with independent-particle optics (6 atoms, 960 k-points, 39 empty bands): 20 min on 4 vCPUs (AMD EPYC)."]}}